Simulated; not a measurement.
{"formula": "Ba3IrO5", "space_group": "Immm", "property": "pair of antisites", "of": {"defect": "Ba and Ir on each other's sites", "charge": 0}, "method": {"name": "r²SCAN supercell, relaxed in a fixed cell", "program": "dft", "known_error": "It wasn't checked against measurement; in our tests larger cells changed it by up to 0.52 eV, and may change it by more where the two atoms aren't neighbours or leave their sites."}, "notes": ["An element's sites are numbered in the order in which the structure lists them.", "The values leave out spin–orbit coupling.", "The remaining notes are on the crystal's structure and ground state.", "Without a U, r²SCAN can turn an insulating oxide or halide with moments into a metal.", "r²SCAN can give a metal moments that are too large, or that the real one lacks, and can choose the wrong order."], "caution": "The crystal's structure or ground state is in some doubt; see the notes after the results.", "structure": {"cell": {"a": 3.881, "b": 6.183, "c": 12.504}, "sites": [["Ba", "2a", 0, 0, 0], ["Ba", "4j", 0.5, 0, 0.2855], ["Ir", "2c", 0.5, 0.5, 0], ["O", "2d", 0.5, 0, 0.5], ["O", "8l", 0, 0.2368, 0.3815]], "relaxed_in": "r²SCAN", "starting_structure": "a calculated one, made by putting other elements into a structure from the Materials Project or the Crystallography Open Database and relaxing it with the learned potential PET-OMat"}, "values": {"energy_to_exchange_two_nearby_atoms_eV": null}, "ground_state": {"method": "r²SCAN", "program": "dft", "energy_above_hull_meV_per_atom": 21, "magnetic_order": "ferromagnetic", "kind_of_order_is_decided_in_this_method": false}, "notes_on_the_results": {"notes": ["Its energy isn't settled. It changes the moments of atoms over 5.0 Å away by up to 0.3 μB, so the supercell has left the crystal's magnetic state. In a supercell of 72 atoms that repeats every 9.9 Å, the calculation gave 5.05 eV for the exchange of Ba2–Ir (3.31 Å). The cell's net moment changed by +3.57 μB. A lone swap's energy in this crystal may be very different, so nothing here counts as a value. A learned potential (PET-OMat) finds the crystal itself ready to distort, which may be its own error, so DFT started from the undistorted crystal. Other minima weren't looked for, and one may be lower.", "The remaining notes are on the crystal's structure and ground state.", "The magnetic order is undecided, since the lowest states are too close to rank with confidence.", "Spin–orbit coupling takes the ground state's largest spin moment from 0.35 to 0.22 μB."]}, "run_times": {"this_property": ["The learned potential PET-OMat, relaxations of a supercell with an antisite pair (72 atoms, 2 defect positions): 49 s on 16 vCPUs (AMD EPYC).", "r²SCAN relaxation in a fixed cell, 3 runs (72 atoms, 16 k-points, spin-polarised): from 1.9 min (7 steps) to 17 min (38 steps) on 16 vCPUs, summing to 31 min.", "r²SCAN single point, 5 runs (72 atoms, spin-polarised): from 65 s (16 k-points) to 9.3 min (128 k-points) on 16 vCPUs (Intel Xeon), summing to 15 min.", "r²SCAN single point, 3 runs (9 atoms, spin-polarised): from 23 s (128 k-points) to 55 s (1,024 k-points) on 4 vCPUs (Intel Xeon), summing to 2.2 min.", "Together these used 12 vCPU-hours.", "Its runs, timed or not, include those on the perfect crystal."]}}